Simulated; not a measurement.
{"formula": "Ba2B6O9(OH)4", "space_group": "P2_1", "property": "the gap in a hybrid that is tuned to an exact condition in this crystal", "method": {"name": "an optimally tuned hybrid, starting from the crystal as relaxed in r²SCAN", "program": "Our DFT code; Quantum ESPRESSO 7.5 and the patched development version 8.0dev_s227 for the tuning; Wannier90 4.0.3", "run_in": "an optimally tuned hybrid with spin–orbit coupling", "in_general": "It is a PBE-based variant of Wing et al.'s hybrid (arXiv:2012.03278). Exact exchange has a share 1/ε∞ at long range. At short range it is tuned until removing an electron from a valence Wannier function costs its level's depth. Elements beyond Ni bring spin–orbit coupling. On 16 simple solids' measured cells, ours missed measured gaps by 0.13 eV on average, 0.4 at worst, allowing for omitted zero-point motion. Quantum ESPRESSO gives the energies, Wannier90 the function, pydefect the images' term and our DFT code the bands. Our own scripts find the share and the function's level and spread, and take spin–orbit coupling and off-mesh edges from a simpler hybrid.", "caveats": ["With r²SCAN's permittivity in place of a hybrid's, this version's gaps lay 0.1 eV under the published method's on average in 16 solids, and 0.3 eV under at most."]}, "notes": ["The crystal as relaxed in r²SCAN was calculated, with no atom moved, in a hybrid based on PBE whose share of exact exchange changes smoothly with the distance between electrons, from one value to another, and is half-way at 1.3 Å. That distance, set by a range parameter of 0.2 per bohr, is held fixed. Quantum ESPRESSO and Wannier90 tuned the share, and our DFT code gave the bands.", "The share at short range was tuned on a Wannier function of the topmost isolated valence bands (39 per formula unit), the one whose mean level was highest in a first trial. Its centre is at O, and its spread is 0.83 Å².", "This is the gap of a rigid lattice. Zero-point motion narrows MgO's by 0.5 eV and LiF's by 1.2 (Miglio et al., arXiv:2011.12765; Engel et al., arXiv:2205.04265)."], "structure": {"cell": {"a": 6.837, "b": 8.721, "c": 8.474, "beta": 100.68}, "sites": [["Ba", "2a", 0.1952, 0, 0.2822], ["Ba", "2a", 0.2458, 0.1397, 0.7638], ["H", "2a", 0.184, 0.8017, 0.6051], ["H", "2a", 0.3228, 0.5477, 0.7381], ["H", "2a", 0.3789, 0.8387, 0.0062], ["H", "2a", 0.4416, 0.2692, 0.2095], ["B", "2a", 0.0721, 0.3544, 0.0574], ["B", "2a", 0.0955, 0.3638, 0.3667], ["B", "2a", 0.1403, 0.6344, 0.0527], ["B", "2a", 0.355, 0.5699, 0.4089], ["B", "2a", 0.367, 0.463, 0.9636], ["B", "2a", 0.4577, 0.2935, 0.4526], ["O", "2a", 0.0083, 0.5158, 0.0344], ["O", "2a", 0.0375, 0.2944, 0.2075], ["O", "2a", 0.063, 0.7747, 0.0794], ["O", "2a", 0.0823, 0.8736, 0.5573], ["O", "2a", 0.162, 0.5273, 0.3614], ["O", "2a", 0.2507, 0.2705, 0.4657], ["O", "2a", 0.2669, 0.465, 0.7924], ["O", "2a", 0.2802, 0.337, 0.039], ["O", "2a", 0.3351, 0.6137, 0.0411], ["O", "2a", 0.4087, 0.7232, 0.4078], ["O", "2a", 0.4171, 0.9459, 0.0173], ["O", "2a", 0.4879, 0.721, 0.6908], ["O", "2a", 0.4973, 0.962, 0.5481]], "relaxed_in": "r²SCAN", "starting_structure": "a measured one from the Crystallography Open Database"}, "values": {"band_gap_by_the_optimally_tuned_hybrid_in_eV": 9.13, "excess_of_the_least_direct_gap_over_the_band_gap_by_the_optimally_tuned_hybrid_in_eV": 0, "tuned_share_of_exact_exchange_at_short_range_in_%": 35.9, "spread_of_the_Wannier_function_that_it's_tuned_on_in_Å²": 0.83}, "notes_on_the_results": {"notes": ["At long range the share is 36.4%, the inverse of the electronic permittivity, which by perturbation theory in r²SCAN is 2.74, the mean of the principal values 2.66, 2.76 and 2.81.", "In exact theory, taking an electron out of the highest filled level costs just that level's depth. A solid's bands are too spread out to show whether a hybrid obeys this, so it is asked of the function. In a cell of 100 atoms, with 0.76 eV added for the hole's periodic images, taking the electron out cost 0.04 eV more than the depth at a share of 35%, and 0.15 eV less than the depth at a share of 39%. A straight line through those gives the tuned share, 35.9%. An error of a tenth in the images' term would move that by 1.6 points.", "Band gap in the tuned hybrid, with spin–orbit coupling: 9.13 eV, direct, at Γ. Without the coupling the band gap is the same."]}, "run_times": {"this_calculation": ["Our DFT code, r²SCAN DFPT permittivity and Born charges with their ground state (50 atoms, 24 k-points, further k-points of its own for the field's response): 82 s on 16 vCPUs (Intel Xeon).", "pydefect, image-charge correction: 2 s on 4 vCPUs (AMD EPYC).", "Our DFT code, PBE-based global hybrid single point with band energies (50 atoms, 12 k-points, bands at 7 k-points): 4.8 min on 16 vCPUs (AMD EPYC).", "Our DFT code, range-separated hybrid single point (50 atoms, 12 k-points): 4.5 min on 16 vCPUs (AMD EPYC).", "Our DFT code, r²SCAN+SOC single point with band energies (50 atoms, 12 k-points, with a search for the band edges over many further k-points): 38 s on 16 vCPUs (AMD EPYC).", "Our DFT code, PBE-based global hybrid+SOC single point (50 atoms, 12 k-points): 9.2 min on 32 vCPUs (AMD EPYC)."]}}